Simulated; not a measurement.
{"formula": "NiCrO3", "space_group": "P-1", "property": "magnetic ground state among collinear orders", "method": {"name": "r²SCAN+U (U = 2.4 eV on Ni and 1 eV on Cr)", "program": "dft", "known_error": "On oxides and halides with a U in our tests, it told rightly whether a magnet has a net moment or is an antiferromagnet in 158 of 184, missed measured ordered moments by 0.3 μB on average, and gave an order to 10 of 11 that really have none. Its competing phases and elements may have used any of our builds. Put on one zero, their energies agreed within 0.13 meV per atom in nine of ten, but about one magnetic run in fifty ended in another state."}, "notes": ["The moments are spins alone, and a site's is that within a sphere whose radius is about 0.4 of its atom's shortest bond.", "A label such as O2 counts that element's sites, in the structure's order.", "In our tests on oxides, the gap in r²SCAN with a U missed measured ones by 0.5 eV on average, and was about as often too wide as too narrow.", "With a U, an order of the d orbitals can distort a crystal far more than it really does."], "caution": "Some of these results are doubtful; see the notes after them.", "structure": {"cell": {"a": 4.885, "b": 4.925, "c": 5.286, "alpha": 91.77, "beta": 115.54, "gamma": 118.78}, "sites": [["Ni", "2i", 0.2043, 0.3487, 0.0562], ["Cr", "2i", 0.2006, 0.8385, 0.548], ["O", "2i", 0.0094, 0.9499, 0.7363], ["O", "2i", 0.2963, 0.5664, 0.7317], ["O", "2i", 0.3168, 0.7725, 0.2602]], "relaxed_in": "r²SCAN+U (U = 2.4 eV on Ni and 1 eV on Cr)", "starting_structure": "a calculated one from the Open Quantum Materials Database"}, "values": {"magnetic_order": "antiferromagnetic", "kind_of_order_is_decided_in_this_method": false, "net_moment_μB_per_formula_unit": 0.0, "site_moments_μB": {"Ni": [1.64, -1.64], "Cr": [1.69, -1.69], "O2": [0.08, -0.08], "O1": [0.08, -0.08], "O3": [0.04, -0.04]}, "list_of_orders": [{"order": "parallel spins (2.1 μB on Cr)", "energy_meV_per_magnetic_atom": 0}, {"order": "spins opposed in none of the Cr–Ni pairs at 2.69 Å, none of the Cr–Cr pairs at 2.89 Å, all of the Ni–Ni pairs at 2.90 Å, all of the Cr–Ni pairs at 3.62 Å and none at 3.66 Å", "energy_meV_per_magnetic_atom": 25}, {"order": "the ground state's order (spins opposed in all of the Cr–Ni pairs at 2.69 Å, 1/3 of the Cr–Cr pairs at 2.89 Å, 2/3 of the Ni–Ni pairs at 2.90 Å, 1/3 of the Cr–Ni pairs at 3.62 Å and 2/3 at 3.66 Å)", "energy_meV_per_magnetic_atom": 27}, {"order": "Cr opposed to Ni (spins opposed in all of the Cr–Ni pairs at 2.69 Å, none of the Cr–Cr pairs at 2.89 Å, none of the Ni–Ni pairs at 2.90 Å, all of the Cr–Ni pairs at 3.62 Å and all at 3.66 Å)", "energy_meV_per_magnetic_atom": 37}]}, "ground_state": {"method": "r²SCAN+U", "program": "dft", "energy_above_hull_meV_per_atom": 41}, "notes_on_the_results": {"notes": ["By their coarse meshes of k-points, the list's energies can be several meV off.", "The crystal's relaxation began in space group R-3 with 10 atoms in the primitive cell, and didn't keep that symmetry.", "The magnetic order is undecided, since the states that were compared may fill their orbitals differently. The values are for the one that ends lowest. Spins are opposed in all of the Cr–Ni pairs at 2.75 Å and in all of the Cr–Cr pairs at 2.82 Å. The spins form (0 1 −2) layers 1.2 Å apart, two up and two down.", "This is the lowest state found from 22 collinear starts. The list's distances and energies, per Ni or Cr atom, are from rougher runs with fewer k-points, on the structure to which parallel spins first relaxed. With the two compared states relaxed and with the full k-points, this state lies 28 meV per Ni or Cr atom below parallel spins. The list leaves out further states, from +27 up. In the list, the states at 0 and +25 are metals.", "This order ends lower than in the list, after a relaxation that strains the crystal by up to 2.6% and shifts atoms by up to 0.07 Å.", "This order drops a symmetry axis through the Cr ions, whose partly filled d level can then take a filling of its orbitals that parallel spins may have missed. So its difference from parallel spins may not be a coupling of the spins, and the order is in doubt.", "Parallel spins gain 5.4 meV per Ni or Cr atom by a distortion that changes the crystal's symmetry, to which an opposed order led, and the comparison allows for that.", "The electrons with a U may settle in several states, and this is the lowest that a search found in this cell. The orbitals with a U have less symmetry than the starting structure, and the atoms were free to follow."]}}